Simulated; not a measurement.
{"formula": "Mg15In", "space_group": "P-6m2", "property": "relaxed structure and formation energy", "method": {"name": "r²SCAN", "program": "dft", "known_error": "On alloys and other crystals with few anions or none in our tests, it missed measured formation enthalpies by 0.05 eV per atom and volumes by 1.5% on average. Its competing phases and elements may have used any of our builds. Put on one zero, their energies agreed within 0.13 meV per atom in nine of ten, but about one magnetic run in fifty ended in another state."}, "notes": ["A learned potential took the relaxation's first steps, and DFT finished it. No distortion of lower symmetry was looked for, except any that an order of spins or orbitals brings, so the crystal may be unstable against one.", "The hull is built from a list of measured and predicted phases of these elements, in the same method. Most of those were relaxed by a learned potential and then loosely by DFT, which in a few left the potential's cell as it was.", "The states at the Fermi level are averaged over about 0.1 eV.", "A label such as Mg1 counts that element's sites, in the structure's order.", "The formation energy is relative to hcp Mg and tetragonal In.", "Our list of phases has no other structure of this formula, so none was compared."], "values": {"formation_energy_eV_per_atom": -0.025, "energy_above_hull_meV_per_atom": 3, "cohesive_energy_eV_per_atom": 1.78, "band_gap_eV": 0.0, "states_at_fermi_level_per_eV_per_atom": 0.36, "unenhanced_sommerfeld_coefficient_mJ_per_K2_per_mol_of_atoms": 0.85, "density_g_per_cm3": 2.21, "volume_Å3_per_atom": 22.51, "magnetic_order": "none", "dimensions_of_bonding": 3, "is_polar": false, "nearest_neighbours_Å": {"Mg–Mg": 3.15, "Mg–In": 3.16}, "neighbours": {"Mg1": "12 Mg (6 at 3.17 and 6 at 3.18 Å) [anticuboctahedron]", "Mg2": "12 Mg (3 at 3.15, 3 at 3.16 and 6 at 3.18 Å) [anticuboctahedron]", "Mg3": "12 Mg at 3.15 to 3.19 Å [anticuboctahedron]", "Mg4": "10 Mg (8 at 3.16 and 2 at 3.20 Å) and 2 In at 3.18 Å [anticuboctahedron]", "Mg5": "11 Mg at 3.16 to 3.19 Å and 1 In at 3.16 Å [anticuboctahedron]", "In": "12 Mg (6 at 3.16 and 6 at 3.18 Å) [anticuboctahedron]"}, "lowest_mixture_of_other_formulas": [{"formula": "Mg", "share_of_atoms": 0.75}, {"formula": "Mg3In", "space_group": "Pm-3m", "share_of_atoms": 0.25, "formation_energy_eV_per_atom": -0.111, "structure_is_from": "the Materials Project"}], "energy_above_that_mixture_meV_per_atom": 3}, "structure": {"cell": {"a": 6.36, "c": 10.282}, "sites": [["Mg", "1a", 0, 0, 0], ["Mg", "2h", "1/3", "2/3", 0.2484], ["Mg", "3j", 0.5005, 0.4995, 0], ["Mg", "3k", 0.4989, 0.5011, 0.5], ["Mg", "6n", 0.8329, 0.1671, 0.2506], ["In", "1b", 0, 0, 0.5]], "relaxed_in": "r²SCAN", "before_relaxation": {"source": "a calculated one, made by putting other elements into a structure from the Materials Project or the Crystallography Open Database and relaxing it with the learned potential PET-OMat", "space_group": "P-6m2", "cell": {"a": 6.347, "c": 10.444}, "sites": [["Mg", "1a", 0, 0, 0], ["Mg", "2h", "1/3", "2/3", 0.2469], ["Mg", "3j", 0.5002, 0.4998, 0], ["Mg", "3k", 0.4991, 0.5009, 0.5], ["Mg", "6n", 0.8331, 0.1669, 0.2494], ["In", "1b", 0, 0, 0.5]]}}, "notes_on_the_results": {"notes": ["The relaxed crystal is itself among the listed phases, one built by analogy.", "No moments survive from a start with parallel spins."]}, "run_times": {"relaxation_and_ground_state": ["The learned potential PET-MAD, first guess at the structure, which DFT may not use (16 atoms): 13 s on 4 vCPUs (AMD EPYC).", "r²SCAN single point, 3 runs (16 atoms): from 13 s (144 k-points, light settings) to 26 s (144 k-points, spin-polarised, light settings) on 4 vCPUs (AMD EPYC), summing to 56 s.", "r²SCAN single point (16 atoms, 847 k-points): 13 s on 16 vCPUs (AMD EPYC).", "r²SCAN relaxation, 2 runs (16 atoms): 11 s (144 k-points, 5 steps) and 16 s (847 k-points, 4 steps) on 16 vCPUs (AMD EPYC).", "r²SCAN single point with band energies (16 atoms, 144 k-points, bands at 88 k-points): 18 s on 16 vCPUs (AMD EPYC).", "Together these used 20 vCPU-minutes."]}}